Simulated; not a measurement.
{"formula": "Mg3SeS2", "space_group": "Immm", "property": "point defect", "of": {"defect": "Cl on S's site"}, "method": {"name": "r²SCAN supercell at one k-point, searched from several starting structures in PBEsol, corrected for its size, and set against HSE06's band edges", "program": "VASP 6.6.1, with our DFT code for the band edges and the permittivity, and pydefect 0.10.1 for the correction", "known_error": "Twenty donors' levels were 0.15 eV from measured ones on average, but the seven deeper than 0.1 eV were 0.4 off and the worst 1.4; formation energies were 0.5 eV off for Schottky and Frenkel pairs, nearly all in halides, and a like calculation of neutral oxygen vacancies was 0.8 eV off."}, "notes": ["Charges from +1 to −1 were calculated, in a supercell of 54 atoms whose images lie 11.2 Å apart. There, at one mean-value k-point, away from Γ, VASP relaxed ten defect structures with PBEsol, and then, with r²SCAN, the best at each charge that the defect held. A relaxation stops, often at its first step in the second functional, once it is predicted to gain under 4 meV more in the first or 8 meV in the second, and that gain is counted. One that runs out of steps may have up to 50 meV left. The size correction (after Kumagai and Oba) uses a static permittivity of 15.5 to 17.0 by axis.", "Aligned by the mean electrostatic potential, HSE06's valence-band top lies 0.37 eV below r²SCAN's, and its conduction-band bottom 0.08 eV below r²SCAN's, whose gap is 2.93 eV with the supercell's settings. Unless it is said below, a deep level stays put while those edges move, so its depth changes by that edge's shift.", "The remaining notes are on the crystal's structure and ground state.", "The gap in r²SCAN is typically 20 to 30% too narrow, by our tests."], "caution": "Some of these results are doubtful; see the notes after them.", "values": {"host_band_gap_eV": 3.22, "stable_charges": [1, 0], "further_charges_may_be_stable": true, "transition_levels": [{"charges": "+1/0", "above_valence_band_eV": 3.2, "below_conduction_band_eV": 0.02, "kind": "shallow donor"}], "formation_energy_with_fermi_level_at_valence_band_top_eV": {"+1": -2.08, "0": 1.12}, "formation_energy_with_fermi_level_in_mid_gap_eV": -0.47, "growth_for_these_energies": {"favours_the_defect": "most", "chemical_potentials_from_elements_at_0_K_eV": {"Cl": -3.25, "S": -3.35}, "in_equilibrium_with": ["the phases into which the crystal would decompose, in its place", "elemental Mg", "solid MgS from the Materials Project", "solid MgCl₂ from the Materials Project"]}}, "structure": {"cell": {"a": 3.74, "b": 5.302, "c": 11.236}, "sites": [["Mg", "2a", 0, 0, 0], ["Mg", "4i", 0, 0, 0.3254], ["Se", "2d", 0.5, 0, 0.5], ["S", "4j", 0.5, 0, 0.1665]], "relaxed_in": "r²SCAN", "starting_structure": "a calculated one from the Alexandria database"}, "ground_state": {"method": "r²SCAN", "program": "our DFT code", "energy_above_hull_meV_per_atom": 15, "magnetic_order": "none"}, "notes_on_the_results": {"notes": ["The level (+1/0) is shallow: no deeper state of its electron was found by a search that began in PBEsol, and a hydrogen-like model with a calculated band mass of 0.34 free-electron masses binds it by roughly 0.018 eV.", "At a charge of +1, it has 6 Mg at 2.70 to 2.83 Å, where S had 6 Mg at 2.59 to 2.65 Å.", "These energies put the crystal 15 meV per atom above its competing phases of other formulas, which is within the functional's error, so it is taken as level with them, which narrows the chemical potentials' range or fixes them.", "At a charge of −1 the extra electrons spread widely from each of the search's usual starting structures that settled in PBEsol, whose conduction band lies too low. So four distorted starting structures were relaxed again at a k-point where that band lies 0.21 eV higher. None gave a settled structure with those electrons localised in the gap. A DX centre isn't ruled out.", "Cl₂ is taken as no richer than at 1000 K and 1 bar, and all else is at 0 K. With the Fermi level less than 2.08 eV above the valence-band top its energy is below zero, so it would form until it had pushed the Fermi level back.", "Only the nearest neighbours are listed, so longer bonds may be left out. HSE06 often makes so wide a gap too narrow, by a few tenths of an eV or, in the widest, by over 2 eV, so levels may lie further from one edge or both than is given, and one just inside the true gap may be missed. The edges' error also passes into the formation energies of charged states, and of those with a shallow or localised carrier."]}, "run_times": {"this_property": ["Our DFT code, r²SCAN single point (6 atoms, 72 k-points): 7 s on 4 vCPUs (AMD EPYC).", "Our DFT code, HSE06 single point with band energies (6 atoms, 72 k-points, bands at 1 k-point): 22 s on 16 vCPUs (AMD EPYC).", "Our DFT code, r²SCAN single point with band energies (6 atoms, 243 k-points, bands at 4 k-points): 10 s on 4 vCPUs (AMD EPYC).", "Our DFT code, r²SCAN DFPT Γ-point phonons, permittivity and Born charges with their ground state (6 atoms, 135 k-points, further k-points of its own for the field's response): 13 s on 16 vCPUs (AMD EPYC).", "pydefect, finite-size charge corrections, 9 runs: 2 to 3 s each on 4 vCPUs (Intel Xeon), summing to 22 s.", "Its runs, timed or not, include those on the perfect crystal, and any on an element, but not those behind its hull of competing phases."]}}